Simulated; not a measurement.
{"fragment": "H2O", "formula": "H2O", "face": "TiN(100)", "about": "Part of a network of reactions for the thermal atomic layer deposition of TiN on itself. The slab was cut from the crystal at rev-vdW-DF2's lattice (a = 4.230 Å), and is 6.4 Å thick, with its lowest 50% of atoms held and N and Ti outermost. In rev-vdW-DF2 it had the lowest surface energy of 6 endings with the film's own formula, of 6 low-index faces that aren't polar, each in its smallest cell. In rev-vdW-DF2's tests of this slab with Cl, CO and an adatom, a finer k-mesh than the energies' moved an energy of adsorption by up to 0.03 eV (1.4%), a wider cell (where the site was the same) by 0.010 eV (0.5%), and more held layers by 0.12 eV (6.2%), where the percentages are of those energies' mean size. Its low work function can bring the program's warning of density in the vacuum, but 7.5 Å more vacuum moved the energies of NH₃, NH₂ and Br by under 0.001 eV (0.1% of their binding). Vibrations are taken on a rigid slab, so by the reduced mass the stretch of a bond to one of its N, other than H's, can be a quarter or more too low.", "method": "Plane-wave PAW DFT. rev-vdW-DF2 made the structures and vibrations, from starts that learned potentials proposed, and r²SCAN+rVV10, optB88-vdW and RPBE are single points on those structures. optB88-vdW is close kin to rev-vdW-DF2, so their agreement shows little, and RPBE has no dispersion, so it binds large fragments too weakly. A star marks what is adsorbed. Each fragment is alone in its cell on a clean face, where a film that grows is crowded and rough. Energies are electronic, with no zero-point energy unless they say so. The slab is Ti48N48, with its lowest 48 atoms held, in a cell of 1.07 nm² by 22.5 Å, with a dipole correction. Its k-mesh is 2×2 shifted for structures and 3×3 for energies, which are extrapolated from a Gaussian smearing of 0.2 eV. Each energy had a search for lower electronic states. rev-vdW-DF2's also tested for a magnet, and the other methods have spin only where it found one. Free molecules and solids were relaxed in rev-vdW-DF2 too, in cells and meshes of their own, and each method has one cutoff for them and the slab. Atoms count as bonded within 1.22 times the sum of their covalent radii plus 0.1 Å, and hollows of different stacking aren't told apart. Wavenumbers are with the slab held still, so by the reduced mass the stretch of a bond to one of its atoms is too low, by up to about half where that atom is much the lighter.", "search": "The learned potential PET-MAD relaxed 32 starts, which were made by docking it at random sites. It then tried 16 changes to the lowest. Another learned potential relaxed 96 more starts. DFT relaxed 2 of the proposed structures.", "known_errors": ["Against 9 binding energies of H, O and small molecules on Ru, Rh and Ir, derived from measurements, the mean absolute error was 0.33 eV (29% of the mean size) in rev-vdW-DF2, 0.49 (43%) in r²SCAN+rVV10, 0.33 (29%) in optB88-vdW and 0.29 (25%) in RPBE. In rev-vdW-DF2, all of them were too strong. RPBE's error is mostly that of NH₃ and two alkanes, which it binds too weakly or not at all. In rev-vdW-DF2, 7 differences between them of over 0.2 eV (0.61 on average) were 25% off, and 100% had the right sign. So rev-vdW-DF2 missed our pass mark (0.2 eV and 25%, with differences under 50% off and 85% right in sign). Trends between faces are barely tested. No measured case had a halogen, a precursor or a large ligand, or was on Mo or a compound.", "A random 75 early fragments were searched again, about three times as hard and from another seed. In rev-vdW-DF2 that found a state over 0.1 eV lower (3% of a mean formation energy) in 6 of them, by at most 0.8 eV. The larger ones among them had had about 50 to 65 starts on PET-MAD, where later ones have 112."], "adsorption_energy_eV": {"reaction": "H2O(g) → H2O*", "rev-vdW-DF2": -0.61, "r²SCAN+rVV10": -0.72, "optB88-vdW": -0.64, "RPBE": -0.19, "range": "0.53 eV, 98% of their mean size (0.11 eV without RPBE)", "signs": "agree"}, "desorption": {"about": "Whole, by detailed balance with an ideal gas, assuming that every collision sticks with no barrier, on 15 sites a nm². It may react sooner. The adsorbate's atoms vibrate harmonically on a rigid slab, with imaginary modes and those under 50 cm⁻¹ raised to that, which understates the entropy of what is loosely bound.", "°C": [200, 300, 400], "rev-vdW-DF2_zero_point_change_on_adsorbing_eV": 0.08, "free_energy_of_adsorption_at_10_Pa_eV": {"rev-vdW-DF2": [0.49, 0.71, 0.92], "r²SCAN+rVV10": [0.39, 0.6, 0.81], "optB88-vdW": [0.46, 0.67, 0.88]}, "log10_rate_constant_per_s": {"rev-vdW-DF2": [9.5, 10.4, 11.1], "r²SCAN+rVV10": [8.4, 9.5, 10.3], "optB88-vdW": [9.2, 10.2, 10.8], "range": [1.1, 0.9, 0.8]}, "unbound_at_this_structure_or_too_weakly_bound_for_a_rate_in": ["RPBE"]}, "in_rev-vdW-DF2": {"bonded": "O to 1 Ti", "bonds_to_the_slab_Å": {"O1–Ti(s)": [2.31]}, "own_bonds_Å": {"O1–H2": 0.98, "O1–H3": 0.98}, "bader_charge_e": -0.02, "bader_charges_e": {"O1": -1.13, "H2": 0.56, "H3": 0.56}, "work_function_eV": {"clean": 3.17, "with_it": 3.02}, "d_band_centre_of_the_bonded_atoms_when_clean_eV": 0.79, "largest_move_of_a_slab_atom_Å": 0.06, "wavenumbers_cm-1": "80 102 221 235 478 488 1578 3549 3633", "structure_Å": "O1 0.00 0.00 2.21; H2 -0.91 -0.34 2.31; H3 -0.09 0.97 2.29; Ti(s) 0.15 -0.11 -0.09"}, "run_times": ["a search for a fragment's poses with the learned potential PET-MAD (99 atoms): 146 s on 16 vCPUs (Intel Xeon).", "relaxations with a learned potential, and not DFT (99 atoms): 14 s on one shared H100.", "rev-vdW-DF2 relaxation of a slab, 3 runs (96 to 99 atoms): 64 to 246 s each on 16 vCPUs (AMD EPYC, Intel Xeon).", "rev-vdW-DF2 single point on a slab, with a search for lower electronic states, 3 runs (96 to 99 atoms): 50 to 897 s each on 16 vCPUs (AMD EPYC, Intel Xeon).", "r²SCAN+rVV10 single point on a slab, with a search for lower electronic states, 2 runs (96 to 99 atoms): 131 to 144 s each on 16 vCPUs (AMD EPYC, Intel Xeon).", "optB88-vdW single point on a slab, with a search for lower electronic states, 2 runs (96 to 99 atoms): 57 to 105 s each on 16 vCPUs (Intel Xeon).", "RPBE single point on a slab, with a search for lower electronic states, 2 runs (96 to 99 atoms): 37 to 47 s each on 16 vCPUs (AMD EPYC, Intel Xeon).", "rev-vdW-DF2 force constants of an adsorbate by finite differences in the DFT code (99 atoms): 682 s on 16 vCPUs (Intel Xeon)."]}